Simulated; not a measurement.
{"formula": "NiCoP2O7", "space_group": "C2", "property": "magnetic ordering temperature, exchange couplings and magnons", "method": {"name": "r²SCAN+U (U = 2.4 eV on Ni and 2.3 eV on Co) fit to collinear orders' energies, with a classical Monte Carlo", "program": "The DFT code and UppASD 6.0.2", "known_error": "On oxides and fluorides with a U it was mostly too low, and came within a quarter of the measured ordering temperature for 7 of 9 in our first test but only 1 of 11 in a second, where it gave 0.1 to 2 times the measured one, and it was far too high for a ferromagnetic iodide."}, "notes": ["The couplings are from the energies of collinear orders, with the relaxed crystal held. 25 runs were made, in cells of up to 22 atoms. The k-meshes have 36 to 80 points.", "The magnons are from linear spin-wave theory without anisotropy.", "The Curie–Weiss temperature is much rougher than an ordering temperature, and can have the wrong sign where couplings compete.", "A coupling's neighbours are the number of such pairs that an atom of its first site has, on average.", "With a U the couplings and magnons may still be too strong. Classical spins order too low, which can hide that in the temperature.", "The remaining notes are on the crystal's structure and ground state.", "In our tests on oxides, the gap in r²SCAN with a U missed measured ones by 0.5 eV on average, and was about as often too wide as too narrow.", "r²SCAN+U can choose the wrong magnetic order, or give one to a crystal that really has none."], "structure": {"cell": {"a": 6.482, "b": 8.319, "c": 4.476, "beta": 103.02}, "sites": [["Ni", "2a", 0, 0, 0], ["Co", "2a", 0, 0.3722, 0], ["P", "4c", 0.2176, 0.6813, 0.4059], ["O", "2b", 0, 0.6611, 0.5], ["O", "4c", 0.1223, 0.1854, 0.2865], ["O", "4c", 0.2175, 0.8362, 0.2264], ["O", "4c", 0.2354, 0.5313, 0.2165]], "relaxed_in": "r²SCAN+U (U = 2.4 eV on Ni and 2.3 eV on Co)", "starting_structure": "a calculated one from the Open Quantum Materials Database"}, "values": {"neel_temperature_K": 9.5, "mean_field_temperature_K": 16, "curie_weiss_temperature_K": -14, "model_keeps_the_order": true, "magnon_bandwidth_meV": 5.2, "fastest_magnon_speed_km_per_s": 1.6, "slowest_magnon_speed_km_per_s": 0.38, "mean_spins_with_what_they_induce_μB": {"Ni": 2.0, "Co": 3.0}, "chief_couplings": [{"pair": "Ni–Co", "distance_Å": 3.1, "neighbours": 1, "spins": "parallel", "J_meV": 1.19}, {"pair": "Ni–Co", "distance_Å": 3.41, "neighbours": 2, "spins": "opposed", "J_meV": -1.0}, {"pair": "Ni–Co", "distance_Å": 5.01, "neighbours": 2, "spins": "opposed", "J_meV": 0.0}, {"pair": "Ni–Co", "distance_Å": 5.22, "neighbours": 1, "spins": "parallel", "J_meV": -0.79}, {"pair": "Ni–Co", "distance_Å": 5.44, "neighbours": 2, "spins": "parallel", "J_meV": 0.01}, {"pair": "Ni–Co", "distance_Å": 6.88, "neighbours": 2, "spins": "parallel", "J_meV": -0.07}, {"pair": "Ni–Ni", "distance_Å": 4.48, "neighbours": 2, "spins": "parallel", "J_meV": -0.01}, {"pair": "Ni–Ni", "distance_Å": 5.27, "neighbours": 4, "spins": "opposed", "J_meV": 0.01}, {"pair": "Ni–Ni", "distance_Å": 6.43, "neighbours": 4, "spins": "opposed", "J_meV": -0.43}, {"pair": "Ni–Ni", "distance_Å": 6.48, "neighbours": 2, "spins": "parallel", "J_meV": -0.01}, {"pair": "Co–Co", "distance_Å": 4.48, "neighbours": 2, "spins": "parallel", "J_meV": -0.04}, {"pair": "Co–Co", "distance_Å": 5.27, "neighbours": 4, "spins": "opposed", "J_meV": 0.0}, {"pair": "Co–Co", "distance_Å": 6.43, "neighbours": 4, "spins": "opposed", "J_meV": -0.49}, {"pair": "Co–Co", "distance_Å": 6.48, "neighbours": 2, "spins": "parallel", "J_meV": -0.01}]}, "ground_state": {"method": "r²SCAN+U", "program": "dft", "energy_above_hull_meV_per_atom": 10, "magnetic_order": "antiferromagnetic"}, "notes_on_the_results": {"notes": ["They are fitted to E = −Σ J e·e over pairs of unit vectors, so a positive J favours parallel spins. There are 16 couplings, out to 7.0 Å, which take in those of longer bonds. Of the couplings, 2 are too small to tell from none, and taken as none. The fit has no separate term for one bond within that reach. The fit misses the energies by 0.00 meV per spin, where those energies span 4.2 meV per spin.", "All of one atom's couplings add up to: Ni +3.96, Co +4.17 meV. In such a sum each counts as positive where it favours this order. In the model, parallel spins lie 3.8 meV per spin above this order, with the structure held.", "In the model this order is stable against every small turn, so no spiral, canting or other order lies lower.", "With the same couplings, quantum spins that all had one S would have mean-field and Curie–Weiss temperatures (S + 1)/S times as large as these classical ones. But the model's moments differ in size, and if the real spins do too, no such factor holds."]}, "run_times": {"this_property": ["r²SCAN+U single point, 17 runs (spin-polarised): from 19 s (22 atoms, 36 k-points) to 47 s (22 atoms, 45 k-points) on 4 vCPUs (AMD EPYC), summing to 9.0 min.", "r²SCAN+U single point, 8 runs (22 atoms, spin-polarised): from 14 s to 21 s (both of those: 48 k-points) on 16 vCPUs (AMD EPYC), summing to 2.3 min.", "UppASD, classical Heisenberg Monte Carlo temperature scan with the model's ground state and spin waves (4 spins and 44 couplings per cell, supercells of some thousands of spins): 29 s on 16 vCPUs (AMD EPYC).", "Together these used 80 vCPU-minutes."]}}